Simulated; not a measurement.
{"formula": "ScMgPt4Ga2", "space_group": "P4/mmm", "property": "electric field gradients and quadrupole couplings", "method": {"name": "r²SCAN", "program": "dft", "known_error": "These runs use's own PAW data, which differ from the ground state's."}, "notes": ["The gradients are for atoms at rest. Vzz is the tensor's principal value of largest size. A coupling is the size of eQVzz/h, for the isotope's tabulated quadrupole moment Q (Stone, IAEA, INDC(NDS)-0833, 2021). A site's number counts its element's sites in the structure's order.", "Spin–orbit coupling is left out, which can move the gradients at and beside Pt. In our tests it moved some heavy elements' by next to nothing, and Bi's in Bi₂Se₃ by over half.", "We haven't compared a gradient at Pt with measurement, so the known error doesn't cover it."], "caution": "Some of these results are doubtful; see the notes after them.", "structure": {"cell": {"a": 4.654, "c": 5.75}, "sites": [["Sc", "1a", 0, 0, 0], ["Mg", "1d", 0.5, 0.5, 0.5], ["Pt", "4i", 0, 0.5, 0.2541], ["Ga", "1b", 0, 0, 0.5], ["Ga", "1c", 0.5, 0.5, 0]], "relaxed_in": "r²SCAN", "starting_structure": "a calculated one from the Open Quantum Materials Database"}, "values": {"sites": {"Sc": {"Vzz_1e21_V_per_m2": 0.25, "asymmetry": 0.0, "isotope": "45Sc", "quadrupole_coupling_size_MHz": 1.31, "highest_NQR_line_MHz": 0.281}, "Mg": {"Vzz_1e21_V_per_m2": 0.37, "asymmetry": 0.0, "isotope": "25Mg", "quadrupole_coupling_size_MHz": 1.78, "highest_NQR_line_MHz": 0.534}, "Pt": {"Vzz_1e21_V_per_m2": -14.0, "asymmetry": 0.33, "Vzz_axis": "along c (towards a neighbouring Pt)"}, "Ga1": {"Vzz_1e21_V_per_m2": -0.68, "asymmetry": 0.0, "isotope": "69Ga", "quadrupole_coupling_size_MHz": 2.79, "highest_NQR_line_MHz": 1.4}, "Ga2": {"Vzz_1e21_V_per_m2": 1.81, "asymmetry": 0.0, "isotope": "69Ga", "quadrupole_coupling_size_MHz": 7.48, "highest_NQR_line_MHz": 3.74}}}, "ground_state": {"method": "r²SCAN", "program": "dft", "energy_above_hull_meV_per_atom": 74, "magnetic_order": "none"}, "notes_on_the_results": {"notes": ["By Löwdin's projections in the DFT code, Pt's d orbitals hold 9.11 electrons, and dxy + dx²−y² − (dxz + dyz)/2 − dz² is +0.11, with z along the axis of Vzz. These counts move charge from anions to cations, so they compare only between sites with like neighbours, and to about 0.03 electron. A positive imbalance makes Vzz more positive, but uneven p orbitals, which aren't counted, often outweigh it.", "The gradient at Pt is what is left of large parts that cancel.", "At Sc, Mg, Ga1 and Ga2, a coarser mesh of k-points may change the gradient by up to a quarter, or by 0.04 × 10²¹ V/m² where it is small.", "The remaining notes are on the crystal's structure and ground state.", "Started from a learned potential's guess instead, DFT relaxes the crystal into another form, with space group P4/mmm and 15.40 Å³ per atom, which is 3 meV per atom lower."]}, "run_times": {"this_property": ["r²SCAN single point with electric field gradients (8 atoms, 3,150 k-points): 36 s on 4 vCPUs (Intel Xeon).", "r²SCAN single point with electric field gradients on a coarser k-mesh as a check (8 atoms, 1,536 k-points): 54 s on 4 vCPUs (Intel Xeon).", "r²SCAN single point (8 atoms, 720 k-points): 18 s on 4 vCPUs (AMD EPYC).", "Together these used 7.2 vCPU-minutes."]}}